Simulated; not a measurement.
{"formula": "ZnGeF6", "space_group": "R-3", "property": "electric field gradients and quadrupole couplings", "method": {"name": "r²SCAN", "program": "dft", "known_error": "In our tests on 74 crystals, 83 quadrupole couplings of various elements lay typically 10% from the measured ones, and within 25% four times in five, though small ones can be far off."}, "notes": ["The gradients are for atoms at rest. Vzz is the tensor's principal value of largest size. A coupling is the size of eQVzz/h, for the isotope's tabulated quadrupole moment Q (Stone, IAEA, INDC(NDS)-0833, 2021).", "The remaining notes are on the crystal's structure and ground state.", "The gap of a halide in r²SCAN is typically 25 to 35% too narrow, by our tests."], "structure": {"cell": {"a": 4.96, "c": 13.279}, "sites": [["Zn", "3a", 0, 0, 0], ["Ge", "3b", 0, 0, 0.5], ["F", "18f", 0.0226, 0.3869, 0.2451]], "relaxed_in": "r²SCAN", "starting_structure": "a calculated one, made by putting other elements into a structure from the Materials Project or the Crystallography Open Database and relaxing it with the learned potential PET-OMat"}, "values": {"sites": {"Zn": {"Vzz_1e21_V_per_m2": -0.51, "asymmetry": 0.0, "Vzz_axis": "along c", "isotope": "67Zn", "quadrupole_coupling_size_MHz": 1.52, "highest_NQR_line_MHz": 0.455}, "Ge": {"Vzz_1e21_V_per_m2": -0.36, "asymmetry": 0.0, "isotope": "73Ge", "quadrupole_coupling_size_MHz": 1.71, "highest_NQR_line_MHz": 0.284}, "F": {"Vzz_1e21_V_per_m2": 16.1, "asymmetry": 0.2}}}, "ground_state": {"method": "r²SCAN", "program": "dft", "energy_above_hull_meV_per_atom": 0, "magnetic_order": "none"}, "run_times": {"this_property": ["r²SCAN single point with electric field gradients (8 atoms, 432 k-points): 7 s on 4 vCPUs (AMD EPYC)."]}}